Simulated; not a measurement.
{"material": "amorphous Hf₅₅Ta₃₈Si₇ oxide", "family": "amorphous high-κ oxides", "design": {"base": "Hf", "second": "Ta", "second_percent": 38, "third": "Si", "third_percent": 7, "fourth": null, "fourth_percent": 0, "nitrogen": 0}, "nominal_atomic_percent": {"Hf": 17.24, "O": 68.65, "Si": 2.19, "Ta": 11.91}, "method": "One cell of this glass, which learned potentials quenched from the melt and DFT then relaxed. One cell's values scatter about the glass's. Springs kept the hot anions from pairing. So fast a quench leaves more disorder than a real glass has, and the composition may really crystallise or unmix. VASP then calculated the cells in r²SCAN+rVV10 at one k-point, without spin. A cell counts as relaxed if no force is over 0.15 eV/Å. A learned potential proposes how the ions follow a strain or a field, and directions in which it slides are pinned. That can leave one cell's modulus a fifth too high. The moduli are Voigt's averages, an upper bound. Neighbours are counted within 1.32 times the cation's usual distance to its three nearest anions, and their means are over the cations. The mean bond length averages each kind of bond's median. The formation energy is from the elements' crystals and molecules, whose runs had their own cutoff and k-meshes, with no correction. The electrons' responses are plain r²SCAN's. The spectrum is of independent electrons on a finer mesh, with the empty bands raised by HSE06's shift. Tauc's line is fitted where α is 30,000 to 200,000 per cm, and no gap is given where it ends well below the cells' lowest transitions. The index is at 633 nm, from ε∞ in a finite field, with that spectrum's dispersion.", "check_against_measurements": {"summary": "Against measurements on dense films and bulk glasses of oxides and oxynitrides, this method's mean error, and its root-mean-square error in a change, were: density 1% low and 5% (45 cases); Young's modulus 18% low and 21% (29 cases); index 1% high and 3% (34 cases); dielectric constant κ 3% low and 37% (76 cases); Tauc gap 13% low and 23% (31 cases, and 1 with no value). Over amorphous materials of all sorts, they were 1% high and 2% for 50 bond lengths, and 1% high and 13% for 53 coordination numbers. No formation energy or thermal conductivity was compared.", "properties": {"density": {"bar": "met", "least_change_taken_as_resolved": "12%"}, "Young's modulus": {"bar": "missed, with an error in a change of 21% (23% among films), against a bar of 11% and 64% for predicting no change", "least_change_taken_as_resolved": "26%"}, "refractive index": {"bar": "missed, with an error in a change of 4.1% among films, against a bar of 3.5% and 19% for predicting no change", "least_change_taken_as_resolved": "7%"}, "dielectric constant κ": {"bar": "missed, with an error in a change of 37% (45% among films), against a bar of 15% and 90% for predicting no change", "least_change_taken_as_resolved": "57%"}, "Tauc gap": {"bar": "missed, with an error in a change of 23%, against a bar of 9% and 39% for predicting no change", "least_change_taken_as_resolved": "26%"}, "mean bond length": {"bar": "missed, with an error in a change of 2.7% among films, against a bar of 2% and 22% for predicting no change", "least_change_taken_as_resolved": "4%"}, "mean coordination number": {"bar": "missed, with an error in a change of 13% (15% among films), against a bar of 10% and 69% for predicting no change", "least_change_taken_as_resolved": "17%"}}}, "atoms_in_the_cell": {"Hf": 17, "O": 70, "Si": 3, "Ta": 12}, "density_g_per_cm3": 8.129, "youngs_modulus_gpa": 105.527, "mean_coordination": 5.906, "mean_bond_length_angstrom": 2.028, "formation_energy_ev_per_atom": -3.357, "static_dielectric_constant": 17.613, "refractive_index": 2.059, "tauc_gap_ev": 4.897, "bulk_modulus_gpa": 79.964, "shear_modulus_gpa": 41.22, "electronic_dielectric_constant": 4.099, "hse06_gap_between_levels_at_gamma_ev": 4.777, "failures": [], "structure_from_the_learned_potential": {"cubic_cell_side_angstrom": 11.016, "positions_angstrom": {"Hf": [[2.99, 5.161, 1.306], [4.604, 9.371, 7.012], [10.267, 7.015, 8.102], [8.951, 3.563, 0.445], [8.304, 5.389, 3.287], [4.248, 0.583, 9.264], [1.486, 2.155, 10.66], [1.563, 9.814, 8.571], [4.934, 3.389, 4.001], [0.149, 7.822, 5.092], [8.045, 8.649, 5.496], [7.213, 8.789, 8.968], [10.462, 2.847, 7.552], [3.028, 8.978, 3.492], [5.472, 6.561, 3.494], [2.925, 6.446, 5.725], [10.879, 10.355, 3.102]], "O": [[1.563, 2.486, 3.454], [3.083, 4.281, 4.884], [3.191, 8.808, 9.355], [9.515, 7.279, 6.208], [10.69, 2.814, 0.093], [5.518, 0.404, 6.362], [8.032, 0.734, 6.782], [9.685, 5.223, 1.591], [9.889, 9.411, 4.596], [4.159, 6.81, 0.349], [6.508, 4.686, 3.839], [3.971, 1.505, 4.547], [6.457, 1.707, 3.679], [10.036, 7.757, 0.892], [6.459, 8.447, 0.066], [2.973, 9.131, 1.342], [1.582, 6.629, 0.792], [0.299, 3.272, 5.793], [7.356, 5.639, 6.867], [2.905, 5.051, 9.756], [10.332, 10.305, 1.181], [9.515, 0.853, 3.175], [3.64, 2.578, 9.592], [2.116, 8.344, 5.365], [0.601, 6.05, 9.181], [10.729, 0.866, 7.2], [4.009, 7.433, 7.273], [4.385, 4.98, 2.676], [1.262, 5.128, 2.704], [6.256, 6.901, 9.158], [3.439, 7.012, 3.741], [8.032, 1.781, 0.585], [6.451, 8.151, 6.917], [3.202, 10.645, 7.572], [7.019, 10.719, 1.903], [0.537, 8.403, 7.396], [8.334, 3.364, 2.434], [4.997, 5.995, 5.523], [9.191, 1.933, 8.971], [10.742, 10.437, 9.257], [8.536, 9.426, 7.478], [2.319, 3.508, 0.724], [8.399, 10.221, 9.945], [0.88, 8.676, 10.291], [1.004, 3.429, 8.758], [7.347, 7.176, 4.26], [0.973, 5.96, 5.149], [4.323, 10.746, 2.777], [2.162, 0.494, 9.618], [1.878, 0.925, 1.198], [4.226, 2.475, 2.256], [8.293, 3.197, 6.899], [9.085, 4.716, 4.945], [4.406, 9.515, 4.999], [9.834, 4.993, 7.538], [9.957, 6.774, 3.59], [5.196, 8.414, 2.586], [5.083, 4.521, 10.907], [5.869, 1.788, 8.681], [5.021, 4.677, 8.272], [6.783, 6.256, 1.773], [7.703, 5.002, 10.59], [0.829, 8.329, 3.037], [4.766, 10.881, 0.018], [5.656, 3.105, 5.928], [9.089, 7.779, 9.495], [7.035, 10.118, 4.585], [2.297, 5.284, 7.267], [5.639, 10.023, 8.645], [1.761, 10.713, 3.625]], "Si": [[4.234, 4.079, 9.577], [1.661, 4.965, 8.679], [8.614, 4.733, 6.459]], "Ta": [[5.623, 9.714, 1.241], [7.938, 1.428, 2.412], [1.303, 4.074, 4.436], [2.679, 8.014, 10.976], [9.231, 0.216, 8.187], [10.973, 6.585, 2.013], [5.647, 6.232, 7.325], [10.01, 9.269, 10.7], [6.622, 1.984, 7.017], [2.889, 1.292, 2.727], [6.258, 6.102, 11.001], [5.43, 0.141, 4.458]]}}, "structure_relaxed_by_dft": {"cubic_cell_side_angstrom": 10.94, "positions_angstrom": {"Hf": [[3.025, 5.143, 1.22], [4.301, 9.133, 7.073], [10.186, 6.99, 8.065], [8.842, 3.525, 0.432], [8.277, 5.384, 3.224], [4.242, 0.621, 9.11], [1.443, 2.1, 10.651], [1.384, 9.994, 8.432], [4.923, 3.367, 3.968], [0.18, 7.813, 5.107], [7.982, 8.613, 5.453], [7.089, 8.721, 8.873], [10.421, 2.764, 7.521], [3.029, 8.895, 3.455], [5.445, 6.516, 3.47], [2.911, 6.294, 5.683], [10.819, 10.36, 3.133]], "O": [[1.458, 2.444, 3.407], [3.028, 4.215, 4.799], [3.063, 8.77, 9.029], [9.445, 7.202, 6.161], [10.571, 2.734, 0.12], [5.53, 0.5, 6.362], [8.087, 0.747, 6.7], [9.667, 5.161, 1.582], [9.844, 9.383, 4.603], [4.16, 6.808, 0.208], [6.512, 4.649, 3.803], [3.909, 1.515, 4.541], [6.384, 1.696, 3.664], [10.036, 7.634, 0.829], [6.376, 8.383, 0.042], [3.045, 9.082, 1.213], [1.636, 6.647, 0.766], [0.322, 3.141, 5.783], [7.409, 5.582, 6.746], [2.904, 5.02, 9.684], [10.076, 10.153, 1.305], [9.466, 0.911, 3.232], [3.627, 2.565, 9.489], [2.177, 8.249, 5.461], [0.664, 6.085, 9.111], [10.814, 0.716, 7.354], [3.959, 7.147, 7.29], [4.392, 4.95, 2.617], [1.305, 5.095, 2.659], [6.259, 6.821, 9.05], [3.397, 6.932, 3.719], [7.922, 1.757, 0.584], [6.321, 8.077, 6.835], [3.101, 10.69, 7.434], [6.935, 10.636, 1.875], [0.424, 8.46, 7.335], [8.26, 3.344, 2.418], [4.972, 5.864, 5.444], [9.034, 1.957, 8.883], [10.617, 10.574, 9.469], [8.446, 9.351, 7.425], [2.315, 3.461, 0.733], [8.255, 10.167, 9.856], [0.841, 8.706, 10.177], [0.958, 3.395, 8.785], [7.305, 7.136, 4.237], [0.935, 5.919, 5.102], [4.281, 10.663, 2.769], [2.201, 0.499, 9.611], [1.726, 0.833, 1.274], [4.19, 2.435, 2.238], [8.364, 3.188, 6.756], [9.199, 4.694, 4.824], [4.366, 9.435, 5.036], [9.882, 4.958, 7.478], [9.884, 6.823, 3.536], [5.113, 8.348, 2.581], [5.031, 4.498, 10.878], [5.937, 1.8, 8.654], [5.063, 4.592, 8.217], [6.777, 6.254, 1.764], [7.635, 4.974, 10.495], [0.908, 8.289, 3.052], [4.742, 10.856, 10.9], [5.681, 3.138, 5.894], [8.977, 7.745, 9.441], [7.003, 10.079, 4.538], [2.235, 5.093, 7.177], [5.486, 9.899, 8.532], [1.799, 10.628, 3.705]], "Si": [[4.239, 4.047, 9.511], [1.642, 4.906, 8.628], [8.709, 4.728, 6.338]], "Ta": [[5.504, 9.678, 1.224], [7.867, 1.408, 2.421], [1.232, 4.023, 4.397], [2.644, 8.003, 10.742], [9.116, 0.191, 8.23], [0.021, 6.53, 2.023], [5.685, 6.119, 7.225], [9.887, 9.195, 10.677], [6.668, 2.016, 6.976], [2.84, 1.272, 2.741], [6.206, 6.117, 10.923], [5.362, 0.127, 4.518]]}}, "run_times": ["melt and quench on the learned potential PET-MAD-S 1.6 (with VASP's single points, to correct its pressure), 6 runs (99 to 102 atoms): 3,891 to 9,817 s each on 4 vCPUs (AMD EPYC, Intel Xeon).", "r²SCAN+rVV10 relaxation in VASP, 6 runs (99 to 102 atoms): 421 to 1,571 s each on 16 vCPUs (AMD EPYC, Intel Xeon).", "r²SCAN response to a field in VASP, 4 runs (99 to 102 atoms): 1,094 to 1,932 s each on 16 vCPUs (AMD EPYC, Intel Xeon).", "r²SCAN+rVV10 force constants in VASP, 4 runs (99 to 102 atoms): 773 to 1,303 s each on 16 vCPUs (AMD EPYC, Intel Xeon).", "r²SCAN+rVV10 elastic constants in VASP, 6 runs (99 to 102 atoms): 807 to 1,632 s each on 16 vCPUs (AMD EPYC, Intel Xeon).", "HSE06 levels in VASP, 4 runs (99 to 102 atoms): 200 to 330 s each on 16 vCPUs (AMD EPYC, Intel Xeon).", "r²SCAN optical spectrum in VASP, 4 runs (99 to 102 atoms): 639 to 1,158 s each on 16 vCPUs (AMD EPYC, Intel Xeon)."]}